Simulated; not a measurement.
{"step": "CHNH2* → CNH2* + H*", "face": "tetragonal MoSi₂(110)", "about": "Part of a network of reactions for the thermal atomic layer deposition of MoSi2 on itself. The slab was cut from the crystal at rev-vdW-DF2's lattice (a = 3.215, c = 7.867 Å), and is 6.8 Å thick, with its lowest 50% of atoms held and Mo and Si outermost. In rev-vdW-DF2 its surface energy is 8% above that of the lowest face that was tried, (112), at chemical potentials midway between those of the film's equilibria with its two neighbouring solids. In rev-vdW-DF2's tests of this slab with Cl, CO and an adatom, a finer k-mesh than the energies' moved an energy of adsorption by up to 0.005 eV (0.2%), a wider cell (where the site was the same) by 0.007 eV (0.3%), and more held layers by 0.04 eV (2.1%), where the percentages are of those energies' mean size. The film is taken to be this form of the crystal, though it may grow in another, or be amorphous.", "method": "Plane-wave PAW DFT in our DFT code. rev-vdW-DF2 made the structures and vibrations, from starts that learned potentials proposed, and r²SCAN+rVV10, optB88-vdW and RPBE are single points on those structures. optB88-vdW is close kin to rev-vdW-DF2, so their agreement shows little, and RPBE has no dispersion, so it binds large fragments too weakly. A star marks what is adsorbed. Each fragment is alone in its cell on a clean face, where a film that grows is crowded and rough. Energies are electronic, with no zero-point energy unless they say so. The slab is Mo28Si56, with its lowest 42 atoms held, in a cell of 1.25 nm² by 22.5 Å, with a dipole correction. Its k-mesh is 2×2 shifted for structures and 3×3 for energies, which are extrapolated from a Gaussian smearing of 0.2 eV. Each energy had a search for lower electronic states. rev-vdW-DF2's also tested for a magnet, and the other methods have spin only where it found one. Wavenumbers are with the slab held still, so by the reduced mass the stretch of a bond to one of its atoms is too low, by up to about half where that atom is much the lighter. Reactants and products are each at their lowest found, and apart, from runs that aren't among those timed here. Atoms count as bonded within 1.22 times the sum of their covalent radii plus 0.1 Å, and hollows of different stacking aren't told apart.", "search": "The learned potential PET-MAD began 18 scans and 40 guesses with the bonds half made, and refined the lowest, which it also tried at 24 other places. Another learned potential climbed from 32 copies of the lowest tops. DFT tried 2 of the lowest paths, and a lower one may exist. Moves between sites and conformers are taken to be faster than the step. One calculator jumped between all these structures, which is the likely cause of any warning on its trajectory's energy.", "known_errors": ["Against 15 barriers of small molecules on Ru, Rh, Ir and NiAl, derived from measurements (three are those of functionals that match molecular beams, one of them RPBE), the mean absolute error was 0.41 eV (46% of the mean size) in rev-vdW-DF2, 0.50 (55%) in r²SCAN+rVV10, 0.35 (39%) in optB88-vdW and 0.16 (18%) in RPBE. On average rev-vdW-DF2 put the 7 from the gas 0.56 eV (77%) too low, the 5 splittings on the surface 0.29 eV (31%) too low and the 3 recombinations 0.28 eV (22%) too high. In rev-vdW-DF2, 29 differences between them of over 0.2 eV (0.87 on average) were 58% off, and 86% had the right sign. So rev-vdW-DF2 missed our pass mark (0.2 eV and 25%, with differences under 50% off and 85% right in sign). RPBE met it. Trends between faces are barely tested. No measured case had a halogen, a precursor or a large ligand, or was on Mo or a silicide.", "A random 162 steps were searched again on PET-MAD alone, about three times as hard and from another seed. In rev-vdW-DF2 its top was over 0.1 eV lower (about 14% of a typical barrier) in 24, and that much higher in 11. Only 10 of the lower ones were converged saddles that lead to the products, and those were at most 0.5 eV lower.", "As a test of the program alone, VASP made r²SCAN+rVV10 single points on the same structures for 1099 steps of smaller fragments without spin. Its barriers differed from our DFT code's by a mean 0.004 eV (0.6% of their mean size), and by at most 0.03."], "outcome": "The top is a saddle that was converged on DFT's forces, with a negative curvature along its mode. DFT relaxations from its two sides gave the structures before and after it. Those could stop at 0.05 eV/Å, so either may be a shelf and no true minimum.", "top_above_the_reactants_eV": {"rev-vdW-DF2": 0.46, "r²SCAN+rVV10": 0.45, "optB88-vdW": 0.51, "RPBE": 0.62, "range": "0.17 eV, 33% of their mean size (0.06 eV without RPBE)"}, "reaction_energy_eV": {"rev-vdW-DF2": -0.29, "r²SCAN+rVV10": -0.32, "optB88-vdW": -0.28, "RPBE": -0.13, "range": "0.19 eV, 75% of their mean size (0.04 eV without RPBE)", "signs": "agree"}, "rates": {"about": "By transition-state theory, at kT/h over the highest in free energy of the top and the two sides, with no tunnelling, diffusion or count of equivalent paths. Where two fragments meet, a constant is per site, and is to be multiplied by both coverages. The adsorbate's atoms vibrate harmonically on a rigid slab, with imaginary modes and those under 50 cm⁻¹ raised to that, which understates the entropy of what is loosely bound.", "°C": [200, 300, 400], "forward": {"rev-vdW-DF2_zero_point_change_to_the_top_eV": -0.15, "rev-vdW-DF2_prefactor_over_the_top_at_300_°C_per_s": "7.6e+12", "log10_rate_constant_per_s": {"rev-vdW-DF2": [9.6, 10.2, 10.6], "r²SCAN+rVV10": [9.6, 10.2, 10.7], "optB88-vdW": [9.0, 9.7, 10.2], "RPBE": [7.8, 8.7, 9.4], "range": [1.8, 1.5, 1.3], "range_without_RPBE": [0.6, 0.5, 0.5]}}, "backward": {"rev-vdW-DF2_zero_point_change_to_the_top_eV": -0.01, "rev-vdW-DF2_prefactor_over_the_top_at_300_°C_per_s": "4.1e+12", "log10_rate_constant_per_s": {"rev-vdW-DF2": [4.8, 6.1, 7.1], "r²SCAN+rVV10": [4.4, 5.9, 6.9], "optB88-vdW": [4.3, 5.8, 6.8], "RPBE": [4.8, 6.1, 7.1], "range": [0.5, 0.3, 0.3], "range_without_RPBE": [0.5, 0.3, 0.3]}}}, "in_rev-vdW-DF2": {"apart": {"CHNH2*": "C to 2 Si; N to 1 Mo", "CNH2*": "C to 2 Mo and 2 Si; N to 1 Mo", "H*": "H to 1 Mo"}, "along_the_path": {"before": {"eV_against_the_top_on_the_structures_mesh": -0.14, "parting_C1–H2_Å": 1.15, "bonded": "C to 2 Mo and 2 Si; N to 1 Mo"}, "top": {"eV_against_the_top_on_the_structures_mesh": 0.0, "parting_C1–H2_Å": 1.48, "bonded": "C to 2 Mo and 2 Si; H to 1 Mo; N to 1 Mo"}, "after": {"eV_against_the_top_on_the_structures_mesh": -0.82, "parting_C1–H2_Å": 3.04, "bonded": "C to 2 Mo and 2 Si; H to 1 Mo; N to 1 Mo"}}, "at_the_top": {"bonds_to_the_slab_Å": {"C1–Si(s)": [1.89, 1.89], "C1–Mo(s)": [2.4, 2.48], "H2–Mo(s)": [1.87], "N3–Mo(s)": [2.41]}, "own_bonds_Å": {"C1–N3": 1.45, "N3–H4": 1.03, "N3–H5": 1.02}, "bader_charge_e": -1.52, "bader_charges_e": {"C1": -1.11, "H2": -0.15, "N3": -1.02, "H4": 0.38, "H5": 0.38}, "work_function_eV": {"clean": 4.45, "with_it": 4.07}, "d_band_centre_of_the_bonded_atoms_when_clean_eV": -0.11, "largest_move_of_a_slab_atom_Å": 0.27, "wavenumbers_cm-1": "892i 218 229 357 529 541 585 655 835 1070 1149 1536 1563 3311 3406", "structure_Å": "C1 0.00 0.00 0.94; H2 1.00 -0.87 1.61; N3 -0.76 0.66 1.99; H4 -0.21 1.30 2.58; H5 -1.33 0.03 2.56; Si(s) -1.00 -1.21 -0.11; Si(s) 0.95 1.25 -0.10; Mo(s) -1.70 1.50 -0.06; Mo(s) 1.64 -1.45 -0.05"}}, "run_times": ["a search for a fragment's poses with the learned potential PET-MAD (89 atoms): 203 s on 16 vCPUs (AMD EPYC).", "a search for a step's saddles with the learned potential PET-MAD (89 atoms): 1,231 s on 16 vCPUs (AMD EPYC).", "rev-vdW-DF2 search for a saddle and its ends in our DFT code, with the learned potential PET-MAD choosing the steps (89 atoms): 547 s on 16 vCPUs (AMD EPYC).", "rev-vdW-DF2 relaxation of a slab in our DFT code (84 atoms): 23 s on 16 vCPUs (AMD EPYC).", "rev-vdW-DF2 single point on a slab in our DFT code, with a search for lower electronic states, 3 runs (84 to 89 atoms): 35 to 324 s each on 16 vCPUs (AMD EPYC, Intel Xeon).", "r²SCAN+rVV10 single point on a slab in our DFT code, with a search for lower electronic states, 2 runs (84 to 89 atoms): 121 to 251 s each on 16 vCPUs (AMD EPYC, Intel Xeon).", "optB88-vdW single point on a slab in our DFT code, with a search for lower electronic states, 2 runs (84 to 89 atoms): 53 to 63 s each on 16 vCPUs (AMD EPYC, Intel Xeon).", "RPBE single point on a slab in our DFT code, with a search for lower electronic states, 2 runs (84 to 89 atoms): 43 to 101 s each on 16 vCPUs (Intel Xeon).", "searches for saddles and their ends with a learned potential, and not DFT (89 atoms): 22 s on one shared H100.", "rev-vdW-DF2 force constants of an adsorbate by finite differences in our DFT code (89 atoms): 444 s on 16 vCPUs (AMD EPYC)."]}